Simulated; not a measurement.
{"formula": "HfZr5Ga3", "space_group": "P6_3/mcm", "property": "electric field gradients and quadrupole couplings", "method": {"name": "r²SCAN", "program": "dft", "known_error": "In our tests on 74 crystals, 83 quadrupole couplings of various elements lay typically 10% from the measured ones, and within 25% four times in five, though small ones can be far off."}, "notes": ["The gradients are for atoms at rest. Vzz is the tensor's principal value of largest size. A coupling is the size of eQVzz/h, for the isotope's tabulated quadrupole moment Q (Stone, IAEA, INDC(NDS)-0833, 2021). A site's number counts its element's sites in the structure's order.", "Spin–orbit coupling is left out, which can move the gradients at and beside Hf. In our tests it moved some heavy elements' by next to nothing, and Bi's in Bi₂Se₃ by over half."], "caution": "Some of these results are doubtful; see the notes after them.", "structure": {"cell": {"a": 8.4, "c": 5.846}, "sites": [["Hf", "2b", 0, 0, 0], ["Zr", "4d", "1/3", "2/3", 0], ["Zr", "6g", 0.333, 0, 0.25], ["Ga", "6g", 0.6673, 0, 0.25]], "relaxed_in": "r²SCAN", "starting_structure": "a calculated one from the Alexandria database"}, "values": {"sites": {"Hf": {"Vzz_1e21_V_per_m2": 3.17, "asymmetry": 0.0, "isotope": "177Hf", "quadrupole_coupling_size_MHz": 259, "highest_NQR_line_MHz": 55.4}, "Zr1": {"Vzz_1e21_V_per_m2": 3.91, "asymmetry": 0.0, "isotope": "91Zr", "quadrupole_coupling_size_MHz": 16.6, "highest_NQR_line_MHz": 4.99}, "Zr2": {"Vzz_1e21_V_per_m2": 5.11, "asymmetry": 0.04, "isotope": "91Zr", "quadrupole_coupling_size_MHz": 21.7, "highest_NQR_line_MHz": 6.52}, "Ga": {"Vzz_1e21_V_per_m2": 1.59, "asymmetry": 0.77, "Vzz_axis": "along c (towards a neighbouring Zr)", "isotope": "69Ga", "quadrupole_coupling_size_MHz": 6.57, "highest_NQR_line_MHz": 3.59}}}, "ground_state": {"method": "r²SCAN", "program": "dft", "energy_above_hull_meV_per_atom": 54, "magnetic_order": "none"}, "notes_on_the_results": {"notes": ["By Löwdin's projections, Ga's p orbital along the axis of Vzz holds 0.85 electrons, and the two across it 0.89 each on average. These counts move charge from anions to cations, so they compare only between sites with like neighbours, and to about 0.03 electron. In our tests an imbalance of under 0.2 electron followed the gradient poorly.", "At Hf, Zr1 and Zr2, a coarser mesh of k-points may change the gradient by up to a quarter, or by 0.04 × 10²¹ V/m² where it is small."]}, "run_times": {"this_property": ["r²SCAN single point with electric field gradients, 2 runs (18 atoms): 15 s (704 k-points) and 15 s (324 k-points) on 16 vCPUs.", "r²SCAN single point (18 atoms, 324 k-points): 25 s on 16 vCPUs (Intel Xeon).", "Together these used 15 vCPU-minutes."]}}